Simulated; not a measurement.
{"film": "amorphous In–Sn oxide (In:Sn = 5:1)", "atoms_in_a_cell": {"In": 50, "Sn": 10, "O": 95}, "method": "Plane-wave PAW calculations in our DFT code, on periodic amorphous cells of 52 to 72 metal atoms, which a learned potential quenched and r²SCAN relaxed. The other methods are single points there, and the nuclei are at rest. DD-PBE0 has 1/ε∞ of exact exchange, and HISS is a double range-separated hybrid. DD-RSH-CAM has Thomas and Fermi's range here, counting any filled outer d shells, which isn't fitted to ε(q) as the published method's is. In the gaps that share is 0.242 and that range 1.28 Å⁻¹, while for ε∞ DD-PBE0's share is 1.11 over r²SCAN's ε∞ of the cell. The structures are from the one k-point (¼, ¼, ¼), and the levels and masses from a 2×2×2 mesh that includes Γ. Permittivities are by perturbation theory, with the field on a shifted 2×2×2 mesh in r²SCAN, and at that one k-point in DD-PBE0, which lowered a hybrid's ε∞ by 1% in a cell of InGaZnO₄. The middle of the smooth cutoff is at 540 eV, or 510 in the hybrids and 570 in TASK, and the ageing's trials were at 330.", "film's_making": "The film is modelled by 6 cubic and periodic cells of 155 atoms, with no surface and no hydrogen of their own. They're fully oxidised (In at +3, Sn at +4), so no cation dopes them, and they have no carriers. A learned potential cooled each from a melt, at 30 K/ps from 1,900 to 700 K, at no pressure. Its cations began mixed at random, and cells so small can't show whether they would separate. 3 more of this film's cells were dropped for beginning to crystallise. r²SCAN relaxed the cells to zero pressure, though a cube keeps a shear stress, mostly of 1 to 2 GPa, and aged them: it put a vacancy (neutral, and +2) or a proton at each O, or a hydride beside each metal atom, relaxed, undid that and relaxed again, and kept forms that were over 0.04 eV lower with no O–O or metal–metal bond. A wider search can still find lower ones. A sputtered or ALD film isn't made so, and its structure may differ.", "definitions": "The gap is from the highest filled level to the lowest empty one. The former is a localised tail state, so it isn't a Tauc gap. An edge's zero is the electrostatic potential within 0.5 Å of the O nuclei, less the free atom's, as a mean. It depends on the PAW datasets, so only changes between films in one method mean anything. Those aren't band offsets, since the zero moves with O's neighbours, as a core level does. The mass is the mean of three at the conduction band's minimum, with no carriers. The ions' part is harmonic and at fixed strain, and one soft mode can raise it greatly, so a film's is its cells' median. A metal atom is bonded to each O within 2.65 Å for In and 2.6 Å for Sn. The number of atoms that a state is spread over is the inverse of the sum of their shares' squares. Bragg strength is the mean of the three largest |⟨exp(ik·r)⟩|², and crystal-like atoms are counted by Steinhardt's q₆, each for the more ordered of the cations and the anions. A cell that passed 0.35 or 25% was dropped.", "known_errors": "The following tests are of the same methods in amorphous In–Ga–Zn oxides, and not in this film. In one cell of InGaZnO₄, Γ alone gave gaps within 0.05 eV (1.1%) of this mesh's in r²SCAN, TASK, HSE06, PBE0, DD-RSH-CAM and G₀W₀, and finer meshes raised r²SCAN's ε∞ by 0.4%. G₀W₀'s gap there, at Γ, was 21% wider from HSE06 than from r²SCAN. Before any ageing, eight cells of InGaZnO₄ that were three times as large had mean gaps at Γ 11 ± 4% narrower in r²SCAN and 7 ± 2% in HSE06 than eight of 168 atoms (with standard errors). So the gap isn't converged in size, probably since a larger cell holds a deeper tail state. In r²SCAN those cells were 1.3 ± 0.8% denser, and their mean bonds 0.1 to 0.2% longer. For ten cells drawn at random across the films, r²SCAN in VASP (at 600 eV, with its own PAW datasets) gave gaps at Γ 1.2 to 2.7% narrower than our DFT code's, and pressures of 0.8 to 1.1 GPa, which our DFT code's stiffnesses turn into 0.8 to 1.2% more volume. With harder datasets, at 750 eV and Γ alone, one of them had −0.6 GPa.", "lab_check": "Measured amorphous oxides with Sn, Si or Mg were compared with the nearest of our films, or with a mean of two. Films with W, Al, Hf or any other added cation weren't checked, nor were any masses, edges or permittivities. Four densities, of In–Si and In–Sn oxides, were 7.2% off in r²SCAN (root mean square), and their changes by 60% of the measured ones, which misses our bars of 5 and 50%. In–Si's three were 5 to 9% too high and In–Sn's 4% too low, but they were measured in different ways. With no bar set, ours were 16 and 21% denser than an ALD Sn–Zn oxide and SnO₂ from solution. The peaks of nine In–O, Sn–O and Zn–O bond lengths were 0.8% off (root mean square), within our bar of 2%. Against six measured gaps of oxides with Sn or Mg, HSE06's were 17 to 45% too narrow (31% on average), which misses our bar of 15%, r²SCAN's 63% and TASK's 36%, while DD-RSH-CAM's were on average 18% too wide. HISS's and DD-PBE0's were 12 and 15% off, either way (root mean squares). No method gave the changes from film to film better than guessing none, though the papers' ways of reading a gap differ by about as much as their films do. A measured gap is an extrapolated onset, which leaves out the tail states that set these.", "cell": 2, "structure_in_r²SCAN": {"cube's_side_Å": 12.5885, "positions_Å": ["In 0.277 3.345 0.529", "In 11.307 9.172 1.017", "In 11.122 7.118 6.895", "In 3.916 3.593 5.565", "In 9.722 3.613 2.451", "In 7.931 7.696 6.154", "In 9.745 7.578 3.446", "In 4.290 6.599 6.996", "In 6.383 3.686 9.420", "In 9.815 1.875 8.673", "In 12.040 10.236 8.257", "In 12.117 4.413 10.224", "In 2.922 3.753 2.263", "In 3.681 12.337 11.206", "In 4.382 6.097 0.249", "In 11.105 0.149 1.856", "In 3.710 8.364 10.550", "In 0.996 7.405 8.992", "In 9.748 2.122 12.036", "In 7.615 1.336 2.757", "In 5.144 12.190 2.358", "In 1.298 8.403 5.933", "In 10.898 10.406 4.940", "In 6.361 0.323 8.373", "In 1.917 0.513 1.471", "In 10.049 0.881 5.149", "In 1.338 7.064 0.266", "In 12.563 0.918 7.214", "In 3.201 6.796 3.533", "In 5.933 9.817 7.606", "In 5.203 0.655 5.426", "In 1.010 10.171 11.468", "In 1.958 12.365 4.746", "In 3.998 9.755 4.913", "In 8.999 11.197 7.881", "In 7.612 10.720 5.046", "In 6.952 4.386 0.421", "In 6.816 5.115 3.814", "In 7.801 7.594 0.036", "In 10.194 8.321 10.376", "In 12.409 5.987 3.342", "In 10.035 11.425 11.416", "In 0.402 2.550 3.794", "In 6.462 8.203 3.094", "In 10.672 4.145 5.687", "In 1.236 9.569 2.930", "In 8.011 10.751 1.505", "In 4.315 9.573 1.018", "In 6.464 6.984 9.419", "In 2.971 1.637 8.274", "Sn 6.750 10.034 10.798", "Sn 6.755 0.896 11.748", "Sn 7.502 3.046 6.174", "Sn 10.650 5.872 0.293", "Sn 3.484 5.209 9.621", "Sn 9.406 5.122 8.915", "Sn 0.973 4.589 7.158", "Sn 0.335 0.682 10.699", "Sn 3.908 3.154 11.850", "Sn 2.689 10.988 8.376", "O 5.941 10.156 2.215", "O 10.596 6.060 10.298", "O 0.242 4.249 5.313", "O 1.891 12.408 7.221", "O 0.919 9.274 0.849", "O 0.150 2.671 11.156", "O 6.444 1.699 9.899", "O 3.956 10.044 7.090", "O 1.204 11.681 2.819", "O 11.476 9.152 3.145", "O 3.130 7.082 8.781", "O 5.920 4.154 5.419", "O 11.273 0.491 12.013", "O 3.366 8.030 0.037", "O 11.199 4.882 7.706", "O 12.133 7.025 1.405", "O 1.202 5.190 9.180", "O 8.280 3.523 8.012", "O 2.655 5.992 1.601", "O 3.764 3.191 9.645", "O 4.014 11.815 4.302", "O 3.351 7.704 5.548", "O 9.483 1.553 1.757", "O 7.722 2.578 12.384", "O 3.139 4.708 4.074", "O 11.605 8.159 8.813", "O 10.130 3.415 10.057", "O 5.280 6.558 3.498", "O 9.169 9.053 4.800", "O 0.666 6.647 6.977", "O 5.471 8.985 9.530", "O 2.324 2.572 0.488", "O 7.131 11.026 9.060", "O 2.889 4.965 11.549", "O 10.929 6.322 4.905", "O 8.628 4.417 5.269", "O 5.218 5.225 8.454", "O 7.985 8.188 10.470", "O 4.642 4.021 1.075", "O 10.685 2.147 6.710", "O 3.699 11.647 0.935", "O 10.125 10.413 9.417", "O 8.668 5.597 0.037", "O 8.716 0.493 11.087", "O 10.173 11.034 1.116", "O 10.049 7.813 12.482", "O 0.007 1.582 1.786", "O 6.311 6.387 0.973", "O 6.071 9.243 4.923", "O 12.553 5.349 12.109", "O 6.142 7.517 7.314", "O 2.252 0.966 10.142", "O 1.824 10.168 4.956", "O 7.923 9.557 7.050", "O 5.937 8.927 12.283", "O 7.667 5.354 9.824", "O 10.694 3.723 0.528", "O 0.625 11.324 9.689", "O 7.833 11.803 3.304", "O 6.242 11.753 6.442", "O 4.712 1.369 12.123", "O 7.837 6.874 4.223", "O 5.748 11.732 11.270", "O 10.250 5.694 2.406", "O 10.978 12.193 3.833", "O 7.590 3.719 2.459", "O 4.814 6.575 10.738", "O 0.629 4.230 2.464", "O 5.640 4.120 11.334", "O 3.490 1.694 6.127", "O 8.295 10.367 12.029", "O 4.217 12.447 8.774", "O 11.647 0.928 9.140", "O 1.173 7.489 3.896", "O 0.434 1.061 5.187", "O 6.027 1.980 7.004", "O 8.457 0.599 7.953", "O 9.288 11.610 5.834", "O 3.419 8.949 2.902", "O 1.414 8.057 10.910", "O 11.583 11.644 6.850", "O 1.452 9.348 7.978", "O 5.622 1.303 3.465", "O 8.113 1.660 4.848", "O 3.045 10.390 10.396", "O 9.162 6.725 7.588", "O 2.422 1.823 3.187", "O 1.383 12.200 12.191", "O 11.827 8.984 6.205", "O 8.266 8.550 1.968", "O 11.493 9.807 11.544", "O 6.859 0.134 1.073", "O 10.831 2.816 4.001", "O 3.003 4.831 7.009", "O 1.134 2.685 7.776"], "greatest_shear_stress_from_being_held_cubic_GPa": 1.7}, "network_in_r²SCAN": {"percent_of_atoms_by_their_number_of_bonds": {"In": {"4": 2, "5": 30, "6": 66, "7": 2}, "Sn": {"5": 10, "6": 80, "7": 10}, "O": {"3": 38, "4": 62}}, "bonds'_quartiles_Å": {"In–O": [2.124, 2.178, 2.238], "Sn–O": [2.036, 2.084, 2.142]}, "percent_of_linked_polyhedra_that_share": {"a corner": 66, "an edge": 34, "a face": 0}, "radius_of_a_cell's_widest_void_to_the_nuclei_Å": 2.3, "Bragg_strength": 0.29, "percent_of_crystal-like_atoms": 5, "mean_Bader_charges_e": {"In": 1.94, "Sn": 2.52, "O": -1.29}}, "edge_states_in_HSE06": {"highest_filled": {"atoms_that_it_is_spread_over": 5, "percent_on": {"In": 6, "Sn": 0, "O": 94}}, "lowest_empty": {"atoms_that_it_is_spread_over": 143, "percent_on": {"In": 40, "Sn": 8, "O": 52}}}, "warnings_on_these_values": ["permittivities: soft_polar_mode", "DD-PBE0's ε∞: coarse_field_mesh"], "values": {"gap, in eV": {"r²SCAN": 0.84, "TASK": 1.66, "HSE06": 1.75, "HISS": 2.68, "DD-PBE0": 2.36, "DD-RSH-CAM": 3.03}, "valence edge against a reference at the O atoms, in eV": {"r²SCAN": -10.26, "TASK": -10.77, "HSE06": -10.94, "HISS": -11.96, "DD-PBE0": -11.3, "DD-RSH-CAM": -12.0}, "conduction edge against a reference at the O atoms, in eV": {"r²SCAN": -9.42, "TASK": -9.1, "HSE06": -9.2, "HISS": -9.29, "DD-PBE0": -8.94, "DD-RSH-CAM": -8.96}, "electron's effective mass, in m₀": {"r²SCAN": 0.18, "TASK": 0.226, "HSE06": 0.202}, "optical permittivity ε∞": {"r²SCAN": 4.65, "DD-PBE0": 4.21}, "ions' part of the static permittivity": {"r²SCAN": 13.1}, "density, in g/cm³": {"r²SCAN": 7.03}, "mean In–O bond, in Å": {"r²SCAN": 2.191}, "mean Sn–O bond, in Å": {"r²SCAN": 2.107}, "mean number of bonds of In": {"r²SCAN": 5.68}, "mean number of bonds of Sn": {"r²SCAN": 6.0}, "mean number of bonds of O": {"r²SCAN": 3.62}}, "ageing_in_r²SCAN": {"trials": 567, "distinct_lower_forms_found,_summed_over_their_rounds": 4, "lower_forms_taken": 2, "each_cell's_fall_in_energy_eV": [0.29], "like_trials_afterwards_at_random_sites": 24, "falls_of_over_0.04_eV_in_those": []}, "note_on_the_runs": "A run of the ageing, or of its test, holds up to about 50 relaxations, of which only the longest gives the steps and atoms below. A figure in a warning there is one run's.", "run_times": ["anneals by molecular dynamics, and relaxations with a learned potential, and not DFT, 3 runs (155 atoms): 106 to 996 s each on one shared H100.", "r²SCAN relaxation of the atoms and the volume, in our DFT code, 3 runs (155 atoms): 46 to 137 s each on 16 vCPUs (AMD EPYC, Intel Xeon).", "rough r²SCAN relaxations that age the cell, in our DFT code, 190 runs (154 to 156 atoms): 132 to 4,005 s each on 8 vCPUs (AMD EPYC, Intel Xeon).", "r²SCAN relaxations of the ageing's lower forms, in our DFT code, 2 runs (155 atoms): 125 to 366 s each on 16 vCPUs (Intel Xeon).", "permittivities by perturbation theory, in r²SCAN and then DD-PBE0, in our DFT code (155 atoms): 68 s on one H100.", "single points in r²SCAN, TASK, HSE06, HISS, DD-PBE0, DD-RSH-CAM, with the search for lower states, in our DFT code (155 atoms): 160 s on one H100.", "effective masses by perturbation theory, in r²SCAN, TASK and HSE06, in our DFT code (155 atoms): 21 s on one H100.", "r²SCAN relaxations that test the cell's ageing, in our DFT code (154 atoms): 1,812 s on 16 vCPUs (AMD EPYC)."]}